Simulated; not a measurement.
{"formula": "YMgScS4", "space_group": "Imma", "property": "Seebeck coefficient against doping and temperature", "of": {"carriers": "holes"}, "method": {"name": "Boltzmann equation at a constant relaxation time, on HSE06's bands with spin–orbit coupling, as our own script fitted them to its levels and r²SCAN's", "program": "The DFT code and BoltzTraP2 26.3.1", "known_error": "In our only tests with gaps over 1 eV in r²SCAN, on three oxides and TiCoSb, whose gaps reach 2.2 eV, it fell short of all 14 measured coefficients, typically by a third."}, "notes": ["BoltzTraP2 interpolated the bands from 121 k-points that symmetry leaves distinct, and misses further points near the edges by about 1 meV.", "Each mass is that of one parabolic band with as many holes and the same conductivity or Seebeck coefficient.", "The values without an axis are for grains of all orientations side by side.", "While one sign of carrier conducts, the coefficient depends on how the relaxation time changes with energy, and not on its length. The second set of values has scattering in proportion to the density of states, which in doped crystals missed measurements by more, nearly always falling short, and sometimes had the wrong sign.", "Doping only moves the Fermi level in the static crystal's bands, which is crude at 10²¹ per cm³. Phonon drag and polarons are left out, and whether the crystal can be so doped or so heated isn't calculated.", "The remaining notes are on the crystal's structure and ground state.", "The gap in r²SCAN is typically 20 to 30% too narrow, by our tests."], "caution": "Some of these results are doubtful; see the notes after them.", "values": {"net_doping_per_cm3": [1e+18, 1e+19, 1e+20, 1e+21], "seebeck_coefficient_microvolt_per_K": {"300 K": [557, 362, 187, 75], "600 K": [682, 484, 293, 133], "900 K": [745, 547, 351, 170]}, "seebeck_coefficient_with_scattering_by_density_of_states_microvolt_per_K": {"300 K": [457, 266, 111, 33], "600 K": [585, 388, 203, 70], "900 K": [657, 460, 267, 105]}, "seebeck_coefficient_by_axis_microvolt_per_K": {"a": {"300 K": [540, 346, 177, 74], "600 K": [672, 475, 285, 130], "900 K": [738, 540, 345, 166]}, "b": {"300 K": [578, 381, 199, 76], "600 K": [693, 495, 302, 136], "900 K": [752, 554, 358, 174]}, "c": {"300 K": [563, 368, 189, 76], "600 K": [684, 486, 294, 133], "900 K": [746, 547, 351, 170]}}, "conductivity_over_relaxation_time_1e18_per_ohm_m_s": {"300 K": [0.024, 0.24, 2.3, 20], "600 K": [0.021, 0.21, 2.1, 19], "900 K": [0.019, 0.19, 1.9, 18]}, "conductivity_over_relaxation_time_by_axis_1e18_per_ohm_m_s": {"a": {"300 K": [0.03, 0.3, 2.6, 22], "600 K": [0.024, 0.24, 2.3, 20], "900 K": [0.021, 0.21, 2.1, 19]}, "b": {"300 K": [0.018, 0.18, 1.9, 19], "600 K": [0.018, 0.18, 1.8, 18], "900 K": [0.017, 0.17, 1.7, 16]}, "c": {"300 K": [0.023, 0.23, 2.3, 20], "600 K": [0.021, 0.21, 2.1, 19], "900 K": [0.019, 0.19, 1.9, 18]}}, "fermi_level_below_the_valence_band_top_eV": {"300 K": [-0.09, -0.03, 0.04, 0.18], "600 K": [-0.26, -0.14, -0.01, 0.16], "900 K": [-0.46, -0.28, -0.09, 0.12]}, "conductivity_mass_in_electron_masses": {"300 K": [1.2, 1.2, 1.2, 1.4], "600 K": [1.3, 1.3, 1.4, 1.5], "900 K": [1.5, 1.5, 1.5, 1.6]}, "seebeck_mass_in_electron_masses": {"300 K": [1.6, 1.7, 1.8, 2.6], "600 K": [2.2, 2.2, 2.2, 2.6], "900 K": [2.3, 2.3, 2.4, 2.4]}, "highest_power_factor_over_relaxation_time_1e10_W_per_m_K2_s": {"300 K": 11, "600 K": 34, "900 K": 51}, "doping_at_that_power_factor_per_cm3": {"300 K": 9e+20, "600 K": 1e+21, "900 K": 1e+21}, "seebeck_coefficient_at_that_power_factor_microvolt_per_K": {"300 K": 80, "600 K": 133, "900 K": 170}, "with_a_coefficient_of_at_least_100_microvolt_per_K": {"highest_power_factor_over_relaxation_time_1e10_W_per_m_K2_s": {"300 K": 11}, "doping_at_that_power_factor_per_cm3": {"300 K": 5e+20}, "seebeck_coefficient_at_that_power_factor_microvolt_per_K": {"300 K": 100}}, "gap_of_these_bands_eV": 2.65}, "structure": {"cell": {"a": 7.642, "b": 7.774, "c": 10.908}, "sites": [["Y", "4a", 0, 0, 0], ["Mg", "4e", 0, 0.25, 0.6256], ["Sc", "4c", 0.25, 0.25, 0.25], ["S", "8h", 0, 0.0197, 0.2496], ["S", "8i", 0.246, 0.25, 0.0124]], "relaxed_in": "r²SCAN", "starting_structure": "a calculated one from the Alexandria database"}, "ground_state": {"method": "r²SCAN", "program": "dft", "energy_above_hull_meV_per_atom": 16, "magnetic_order": "none"}, "notes_on_the_results": {"notes": ["The bands are r²SCAN's, corrected by a fit to HSE06's own levels at 36 k-points. Near the edges the fit misses a point that is left out of it by about 2 meV, on average.", "The bands have a gap of 2.65 eV, against a gap of 2.06 eV in r²SCAN with spin–orbit coupling.", "Within 0.3 eV of their top, the valence bands have maxima at Γ (one valley), at Γ (one valley, 0.03 eV lower) and at Γ (one valley, 0.13 eV lower).", "The highest power factor is sought among the dopings of 10¹⁷ to 10²¹ per cm³ that give the coefficient the carriers' own sign, and leave the Fermi level within 0.5 eV of the gap. At 600 and 900 K it is still rising at one of those limits. At 300 K its coefficient is under 100 μV/K in size, so the carriers' own conduction of heat would leave a poor thermoelectric."]}, "run_times": {"this_property": ["r²SCAN+SOC single point with band energies, 4 runs (14 atoms, 3×3×3 k-mesh): from 8 s (bands at 6 k-points) to 36 s (bands at 83 k-points) on 16 vCPUs (AMD EPYC), summing to 77 s.", "Gaussian-process model of a hybrid's correction to the bands, 3 runs: 1 to 2 s each on 4 vCPUs, summing to 5 s.", "HSE06+SOC single point with band energies, 2 runs (14 atoms, 16 k-points, light settings): 80 s (bands at 12 k-points) and 2.0 min (bands at 18 k-points) on 16 vCPUs (AMD EPYC).", "BoltzTraP2, band interpolation and Boltzmann transport (14 atoms, 9 bands, 121 irreducible k-points): 4 s on 4 vCPUs (Intel Xeon).", "BoltzTraP2, band interpolation and search for valleys (14 atoms, 9 bands, 121 irreducible k-points): 2 s on 4 vCPUs (Intel Xeon).", "Together these used 75 vCPU-minutes."]}}